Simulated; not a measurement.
{"formula": "TiC", "space_group": "Fm-3m", "property": "the elastic constants, and the bulk, shear and Young's moduli", "method": {"name": "small strains, starting from the crystal as relaxed in r²SCAN", "program": "our DFT code", "run_in": "r²SCAN", "as_run": ["Our DFT code strained the relaxed crystal, in r²SCAN."], "in_general": "The cell is strained slightly along each independent direction, its atoms are relaxed, and the elastic constants are read from the stresses, in the ground state's own method and magnetic order. The moduli are Hill's means for a dense polycrystal at 0 K. They say how a perfect crystal gives at first, and nothing of when it yields or breaks. Our DFT code, VASP or ABINIT gives the forces and stresses, and our own scripts fit the constants to them. Outside our DFT code they also relax the atoms, and they correct VASP's stress for its cutoff."}, "notes": ["Our DFT code strained the relaxed crystal, in r²SCAN."], "values": {"bulk_modulus_in_GPa": 264, "shear_modulus_in_GPa": 193, "Young's_modulus_in_GPa": 466}, "structure": {"cell": {"a": 4.328}, "sites": [["Ti", "4a", 0, 0, 0], ["C", "4b", 0.5, 0.5, 0.5]], "relaxed_in": "r²SCAN", "starting_structure": "a measured one from the Crystallography Open Database"}, "notes_on_the_results": {"notes": ["Elastic constants in GPa (atoms relaxed under strains of about 2%): C₁₁ = 531, C₁₂ = 130, C₄₄ = 188.", "A polycrystal, by Hill's mean: bulk modulus 264 GPa, shear modulus 193 GPa, Young's modulus 466 GPa, Poisson's ratio 0.21."]}, "run_times": {"this_calculation": ["Our DFT code, r²SCAN relaxation in a fixed cell for the elastic constants, 2 runs (2 atoms, 27×27×27 k-mesh, 1 step): 12 to 13 s each on 16 vCPUs (AMD EPYC)."]}}